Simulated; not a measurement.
{"formula": "TbDyCu2O2Se2", "space_group": "P4mm", "property": "refractive index and optical absorption", "method": {"name": "r²SCAN by independent particles, moved to HSE06's gap, without excitons, local fields, phonons or spin–orbit coupling", "program": "our DFT code", "known_error": "We have no test with 4f electrons held in the core, and in our tests on 54 other crystals with direct gaps over 1.2 eV, it missed the refractive index measured below the gap by 3% on average."}, "notes": ["The 4f electrons of Tb and Dy are held in the core, so every transition from or to them is missing, and the real crystal can absorb light below these onsets.", "The onsets share the error of HSE06's gap. In our tests on 80 compounds of Cu or Ag, HSE06 missed the measured gap by 0.35 eV on average, and was usually too narrow.", "The remaining notes are on the crystal's structure and ground state.", "Tb and Dy are calculated as trivalent, with their 4f electrons held in the core, so those moments and levels are left out. Their PAW files are pslibrary's, regenerated with an added f projector that was set by agreement with VASP.", "Tb's filled 4f level can really lie above the anions' bands, and narrow the gap greatly.", "r²SCAN puts Cu's and Ag's filled d levels too high, so such a compound's gap is typically 0.6 to 1.1 eV too narrow, and can close."], "values": {"refractive_index_at_long_wavelengths": 2.59, "electronic_permittivity": 6.69, "refractive_index_at_589_nm": 2.77, "refractive_index_at_589_nm_by_polarisation": {"across c": 2.81, "along c": 2.67}, "birefringence_at_long_wavelengths": 0.086, "birefringence_at_589_nm": 0.139, "abbe_number": null, "onset_of_direct_absorption_at_1_per_μm_eV": 2.46, "onset_above_band_gap_eV": 0.05, "onset_of_direct_absorption_at_10_per_μm_eV": 3.53, "direct_absorption_at_589_nm_per_μm": 0, "efficiency_of_an_ideal_solar_cell_0.5_μm_thick_by_direct_absorption_percent": 12.5}, "structure": {"cell": {"a": 3.87, "c": 8.729}, "sites": [["Tb", "1a", 0, 0, 0], ["Dy", "1b", 0.5, 0.5, 0.2581], ["Cu", "2c", 0.5, 0, 0.6292], ["O", "2c", 0.5, 0, 0.1307], ["Se", "1a", 0, 0, 0.4479], ["Se", "1b", 0.5, 0.5, 0.8112]], "relaxed_in": "r²SCAN", "starting_structure": "a calculated one from the Open Quantum Materials Database"}, "ground_state": {"method": "r²SCAN", "program": "our DFT code", "energy_above_hull_meV_per_atom": 8, "magnetic_order_without_4f_moments": "none"}, "notes_on_the_results": {"notes": ["Every transition is moved up by 0.67 eV, which makes the least direct gap 2.41 eV, as in HSE06. That is also its band gap.", "The transition across r²SCAN's least direct gap, at Γ, is allowed: its Kane energy 2|p|²/m is 2.62 eV, as a mean over polarisations (3.9 across c and 0.00 along c). That is summed over the 2 transitions within about 0.03 eV of the lowest.", "Some polarisation reaches 1 per μm at 2.44 eV, and at 3.16 eV all of them do, a spread of 0.72 eV. By axis, it is first reached at 2.44 eV across c and 3.16 eV along c.", "Up to 9 eV, the mean ε₂, smoothed by 0.1 eV, has peaks of 8.5 at 4.9 eV, 7.6 at 5.7 eV, 12 at 7.0 eV and 7.4 at 8.5 eV.", "The mean index rises by 0.1879 from 656 to 486 nm, for an Abbe number of 9.4, which doesn't count, since the crystal absorbs at or near those wavelengths.", "Sunlight (AM1.5G) offers 7.4 mA/cm² above the band gap of 2.41 eV, of which a film 500 nm thick on a mirror, with no reflection at its front, absorbs 6.4. With only the radiative loss of a perfect absorber with that gap, a film's efficiency would be 12.5%."]}, "run_times": {"this_property": ["Our DFT code, HSE06 single point with band energies (8 atoms, 72 k-points, bands at 2 k-points): 37 s on 16 vCPUs (Intel Xeon).", "Our DFT code, r²SCAN single point with independent-particle optics (8 atoms, 128 k-points, 90 bands, k·p interpolation between the k-points): 45 s on 4 vCPUs (Intel Xeon).", "Our DFT code, r²SCAN single point with independent-particle optics (8 atoms, 128 k-points, 1 k-point for the optics, 23 empty bands): 16 s on 4 vCPUs (Intel Xeon).", "Together these used 14 vCPU-minutes."]}}